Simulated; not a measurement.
{"material": "amorphous Si₀.₆Zr₀.₄O₂ on InAlAs₂", "family": "amorphous insulators on silicon, germanium and other cubic channels", "design": {"channel": "InAlAs2", "host": "Si", "guest": "Zr", "share": 0.4, "nitrogen": 0}, "what": "one periodic stack of amorphous Si₀.₆Zr₀.₄O₂ and InAlAs₂(001), with two interfaces", "formula": "Al24In24Zr20As40O112Si30", "method": "A stack is periodic, with two abrupt interfaces on InAlAs₂(001), and has no native oxide, interlayer, hydrogen or fixed charge. Both of the channel's faces end in Al and In. The insulator has just enough extra anions to take the electrons of the faces' cut bonds. The channel is an unstrained, ordered cell of eight atoms, and not a random alloy. The insulator was melted and quenched between the faces by the learned potential PET-MAD, with every mass set to 25 u, under restraints that keep the channel whole, its back bonds free of anions, the anions apart and the film unpolarised. Then r²SCAN relaxed it for up to about eight steps at one k-point, with the channel's inner planes held, and lined up the two sides by the potentials at their atoms. The insulator's edges are medians over 6 cells of the glass alone, which PET-MAD quenched and r²SCAN relaxed. They are from PBE0 with 1/ε∞ of exact exchange, in one snapshot of PET-MAD's zero-point and 300 K vibrations. The channel's edges are HSE06's at r²SCAN's lattice, with the valence edge raised as spin–orbit coupling raises r²SCAN's. The code is our DFT code, but for the channel's lattice and spin–orbit shift and the glass's ε∞, which are VASP's.", "check_against_measurements": {"summary": "This method failed its check, against internal photoemission from one group on 12 channels and photoemission from seven groups on silicon. Between channels, a change in the insulator's conduction edge over the channel's valence edge was 0.68 eV off (root mean square), where 0.5 was allowed and predicting no change gives 0.70. A change of insulator was 0.69 eV off for electrons, against 0.64, and 0.87 for holes, against 0.92. Without silica, both were about twice as far off as predicting no change. Against internal photoemission, the conduction edges of insulators other than silica lay 0.5 eV too low on silicon, on average, and 0.5 eV too high on germanium. Barriers for holes were 0.7 eV too high on average, and Al₂O₃'s and HfO₂'s on silicon 0.9 to 2.3 eV too high. Nine of the alloy channels weren't compared, SiGe among them. The channel's gap, which the barrier for electrons subtracts, is unchecked, as are the density, the permittivity and the bonds.", "properties": {}}, "caveats": ["The potential feels no long-range field, and it sets where the ions near the interface end up, and so the interface's dipole. Melting eight pairs again in r²SCAN moved their mean barriers by up to 0.7 eV, and the standard errors leave that out.", "A stack has a gap if r²SCAN gives it over 0.3 eV at its one k-point. The others are averaged in, and the mean is unsound if they are the majority.", "By our own rule, a cell is partly crystallised if its cations' strongest Bragg peak is over half a perfect crystal's. Glassy ones have 0.15 to 0.4 of it, and some lie between.", "The hybrid's gaps of these glasses can miss those of real films by about 2 eV either way. Silica's is 9.9 eV against a measured 8.9 (Afanas'ev and Stesmans, 2000)."], "this_stack": {"electron_barrier_ev": 2.198, "hole_barrier_ev": 4.191, "r2scan_gap_at_one_k_point_ev": 1.894}, "mean_of_all_stacks": {"electron_barrier_ev": 2.456, "hole_barrier_ev": 3.929, "percent_with_a_gap": 100.0}, "partly_crystallised": false, "strongest_bragg_peak_of_the_cations": 0.135, "mean_atom_of_the_channel_faces": {"bonds_to_insulator_anions": 2.25, "bonds_to_insulator_cations": 0.125, "bonds_along_the_face": 0.0, "share_with_under_four_bonds": 0.062}, "largest_force_left_ev_angstrom": 0.24, "quench_ps": 13.8, "structure_from_learned_potential": {"lattice_angstrom": [[11.771, 0.0, 0.0], [0.0, 11.771, 0.0], [0.0, 0.0, 33.317]], "sites_fractional": [["Al", 0.9885, 0.9616, 0.4385], ["In", 0.2948, 0.2766, 0.439], ["Al", 0.0373, 0.4606, 0.4515], ["In", 0.2243, 0.7317, 0.4437], ["Al", 0.5143, 0.0299, 0.4444], ["In", 0.7365, 0.2384, 0.4249], ["Al", 0.4513, 0.5598, 0.4596], ["In", 0.7187, 0.7024, 0.4356], ["As", 0.1243, 0.36, 0.3951], ["As", 0.4016, 0.1322, 0.3945], ["As", 0.1173, 0.8662, 0.3932], ["As", 0.3842, 0.6361, 0.3948], ["As", 0.5988, 0.3897, 0.4006], ["As", 0.8968, 0.1148, 0.3963], ["As", 0.6021, 0.8695, 0.4015], ["As", 0.8943, 0.6054, 0.401], ["Al", 0.002, 0.2467, 0.3523], ["In", 0.2534, 0.0029, 0.3543], ["Al", 0.9914, 0.7416, 0.3538], ["In", 0.2507, 0.5014, 0.3538], ["Al", 0.5094, 0.26, 0.3515], ["In", 0.7456, 0.9913, 0.3551], ["Al", 0.4988, 0.7528, 0.3524], ["In", 0.75, 0.4973, 0.3547], ["As", 0.1142, 0.125, 0.3091], ["As", 0.3858, 0.375, 0.3091], ["As", 0.1142, 0.625, 0.3091], ["As", 0.3858, 0.875, 0.3091], ["As", 0.6142, 0.125, 0.3091], ["As", 0.8858, 0.375, 0.3091], ["As", 0.6142, 0.625, 0.3091], ["As", 0.8858, 0.875, 0.3091], ["Al", 0.0, 0.0, 0.265], ["In", 0.25, 0.25, 0.265], ["Al", 0.0, 0.5, 0.265], ["In", 0.25, 0.75, 0.265], ["Al", 0.5, 0.0, 0.265], ["In", 0.75, 0.25, 0.265], ["Al", 0.5, 0.5, 0.265], ["In", 0.75, 0.75, 0.265], ["As", 0.1142, 0.375, 0.2208], ["As", 0.3858, 0.125, 0.2208], ["As", 0.1142, 0.875, 0.2208], ["As", 0.3858, 0.625, 0.2208], ["As", 0.6142, 0.375, 0.2208], ["As", 0.8858, 0.125, 0.2208], ["As", 0.6142, 0.875, 0.2208], ["As", 0.8858, 0.625, 0.2208], ["Al", 0.0, 0.25, 0.1767], ["In", 0.25, 0.0, 0.1767], ["Al", 0.0, 0.75, 0.1767], ["In", 0.25, 0.5, 0.1767], ["Al", 0.5, 0.25, 0.1767], ["In", 0.75, 0.0, 0.1767], ["Al", 0.5, 0.75, 0.1767], ["In", 0.75, 0.5, 0.1767], ["As", 0.1142, 0.125, 0.1325], ["As", 0.3858, 0.375, 0.1325], ["As", 0.1142, 0.625, 0.1325], ["As", 0.3858, 0.875, 0.1325], ["As", 0.6142, 0.125, 0.1325], ["As", 0.8858, 0.375, 0.1325], ["As", 0.6142, 0.625, 0.1325], ["As", 0.8858, 0.875, 0.1325], ["Al", 0.0123, 0.9918, 0.088], ["In", 0.2429, 0.251, 0.0863], ["Al", 0.001, 0.4975, 0.0885], ["In", 0.25, 0.7494, 0.0867], ["Al", 0.5027, 0.0039, 0.0887], ["In", 0.758, 0.2392, 0.0877], ["Al", 0.4915, 0.5113, 0.0916], ["In", 0.7523, 0.746, 0.0866], ["As", 0.0979, 0.3697, 0.0401], ["As", 0.3888, 0.1313, 0.043], ["As", 0.1063, 0.8621, 0.0388], ["As", 0.4017, 0.6384, 0.0433], ["As", 0.6066, 0.3798, 0.0552], ["As", 0.9046, 0.1159, 0.0444], ["As", 0.6203, 0.8841, 0.0463], ["As", 0.8915, 0.6169, 0.0433], ["Al", 0.9484, 0.2628, 0.9929], ["In", 0.2869, 0.9581, 0.0105], ["Al", 0.9855, 0.7199, 0.9848], ["In", 0.2479, 0.5109, 0.0124], ["Al", 0.4831, 0.2911, 0.0058], ["In", 0.7838, 0.9736, 0.0025], ["Al", 0.5114, 0.7925, 0.9922], ["In", 0.7466, 0.48, 0.0088], ["O", 0.8146, 0.9526, 0.6057], ["O", 0.926, 0.1352, 0.8445], ["O", 0.0201, 0.3158, 0.8322], ["Si", 0.1627, 0.8697, 0.6], ["O", 0.4972, 0.6577, 0.5575], ["Si", 0.8393, 0.8562, 0.4962], ["O", 0.5989, 0.7243, 0.7982], ["O", 0.8669, 0.3579, 0.545], ["O", 0.1269, 0.6353, 0.9799], ["Si", 0.2489, 0.7693, 0.7886], ["Zr", 0.4501, 0.0986, 0.5415], ["O", 0.5332, 0.8325, 0.7277], ["O", 0.2163, 0.74, 0.9188], ["Si", 0.3025, 0.1228, 0.7112], ["O", 0.9044, 0.3995, 0.4676], ["Si", 0.4427, 0.9254, 0.752], ["O", 0.2119, 0.2657, 0.8792], ["O", 0.1366, 0.3998, 0.492], ["O", 0.6317, 0.0787, 0.5393], ["O", 0.0455, 0.799, 0.6151], ["O", 0.3498, 0.4368, 0.4678], ["O", 0.7297, 0.2776, 0.9143], ["O", 0.5122, 0.2708, 0.5363], ["O", 0.8678, 0.0824, 0.9125], ["O", 0.1744, 0.8149, 0.691], ["O", 0.7064, 0.0958, 0.9687], ["O", 0.0027, 0.7122, 0.6971], ["O", 0.3969, 0.3602, 0.9029], ["O", 0.5377, 0.4111, 0.6867], ["Si", 0.4114, 0.45, 0.9394], ["Zr", 0.1431, 0.6784, 0.6537], ["O", 0.5384, 0.827, 0.6393], ["O", 0.994, 0.5469, 0.8294], ["Zr", 0.6502, 0.6363, 0.5379], ["O", 0.1453, 0.1132, 0.8293], ["Si", 0.9054, 0.633, 0.6763], ["Si", 0.0756, 0.8785, 0.5153], ["O", 0.4325, 0.0411, 0.4866], ["O", 0.642, 0.6049, 0.689], ["O", 0.3982, 0.6593, 0.7186], ["O", 0.3324, 0.8583, 0.766], ["O", 0.7654, 0.176, 0.6167], ["Zr", 0.5949, 0.9205, 0.5943], ["O", 0.0043, 0.2241, 0.4976], ["O", 0.7486, 0.8457, 0.7533], ["Zr", 0.859, 0.7822, 0.5952], ["O", 0.8605, 0.5634, 0.714], ["O", 0.9976, 0.2609, 0.9445], ["O", 0.1218, 0.4305, 0.7773], ["O", 0.984, 0.3431, 0.612], ["O", 0.3852, 0.3433, 0.8238], ["O", 0.3265, 0.132, 0.5833], ["O", 0.1259, 0.2713, 0.5578], ["Zr", 0.0026, 0.1532, 0.7096], ["O", 0.3038, 0.5423, 0.9442], ["Zr", 0.1724, 0.866, 0.8843], ["Si", 0.8099, 0.4908, 0.7511], ["O", 0.8673, 0.2573, 0.709], ["Zr", 0.8267, 0.4498, 0.5928], ["Si", 0.3944, 0.5846, 0.7582], ["O", 0.885, 0.8579, 0.4505], ["O", 0.8126, 0.0563, 0.7417], ["O", 0.9003, 0.4151, 0.7744], ["O", 0.3667, 0.1506, 0.8596], ["Si", 0.0716, 0.8098, 0.7241], ["O", 0.4235, 0.5927, 0.6391], ["O", 0.153, 0.5309, 0.6936], ["O", 0.6461, 0.0939, 0.4577], ["O", 0.6145, 0.5216, 0.8464], ["Si", 0.2564, 0.1073, 0.6235], ["O", 0.4655, 0.9354, 0.5615], ["Si", 0.621, 0.5873, 0.805], ["Si", 0.6339, 0.1845, 0.6326], ["O", 0.9726, 0.9025, 0.7355], ["O", 0.9414, 0.6739, 0.9364], ["O", 0.4317, 0.4393, 0.5822], ["O", 0.5676, 0.301, 0.6136], ["O", 0.6515, 0.4555, 0.5614], ["O", 0.2487, 0.5299, 0.5395], ["Si", 0.0093, 0.432, 0.805], ["O", 0.6179, 0.7511, 0.961], ["O", 0.3276, 0.2448, 0.7364], ["Zr", 0.6885, 0.479, 0.9019], ["O", 0.7401, 0.4461, 0.6455], ["O", 0.0821, 0.3104, 0.6943], ["O", 0.1713, 0.0912, 0.7144], ["Si", 0.2456, 0.5173, 0.4907], ["O", 0.1354, 0.9203, 0.5564], ["Zr", 0.3418, 0.6132, 0.5786], ["Zr", 0.9003, 0.2403, 0.8971], ["O", 0.2129, 0.0263, 0.8985], ["O", 0.2034, 0.5472, 0.6171], ["O", 0.8234, 0.606, 0.5712], ["Zr", 0.1975, 0.3917, 0.7282], ["Si", 0.1318, 0.2677, 0.5096], ["O", 0.7471, 0.7524, 0.4973], ["Si", 0.5444, 0.3643, 0.5682], ["Si", 0.8545, 0.9368, 0.7617], ["Si", 0.7021, 0.2274, 0.9597], ["O", 0.3875, 0.3868, 0.9831], ["O", 0.1088, 0.5411, 0.9055], ["O", 0.279, 0.3692, 0.6628], ["O", 0.9813, 0.5585, 0.6436], ["Si", 0.229, 0.1299, 0.8681], ["O", 0.9566, 0.1258, 0.5845], ["O", 0.6356, 0.1912, 0.6807], ["O", 0.5885, 0.597, 0.4793], ["O", 0.5453, 0.942, 0.7856], ["O", 0.5149, 0.5314, 0.7771], ["O", 0.0501, 0.982, 0.4852], ["O", 0.1442, 0.5706, 0.4592], ["Si", 0.1849, 0.6152, 0.935], ["O", 0.8714, 0.9371, 0.8087], ["O", 0.2377, 0.2019, 0.4915], ["O", 0.2282, 0.8165, 0.8324], ["O", 0.333, 0.1344, 0.6633], ["O", 0.5655, 0.0769, 0.6168], ["O", 0.6993, 0.7861, 0.5718], ["O", 0.7623, 0.8618, 0.8942], ["O", 0.533, 0.503, 0.9309], ["Zr", 0.5127, 0.7046, 0.6772], ["O", 0.5765, 0.2734, 0.9676], ["Si", 0.0284, 0.181, 0.8166], ["O", 0.7971, 0.9846, 0.5048], ["Si", 0.8911, 0.3022, 0.502], ["O", 0.0112, 0.8715, 0.8809], ["Si", 0.3464, 0.2895, 0.8666], ["O", 0.8007, 0.3023, 0.9878], ["O", 0.8277, 0.7148, 0.6489], ["Si", 0.6208, 0.8323, 0.7692], ["O", 0.8676, 0.8273, 0.9795], ["O", 0.747, 0.5457, 0.9528], ["O", 0.1465, 0.7786, 0.4966], ["O", 0.8621, 0.4186, 0.8875], ["O", 0.3511, 0.4598, 0.7443], ["O", 0.3379, 0.6341, 0.4842], ["O", 0.7829, 0.2144, 0.4929], ["O", 0.4021, 0.0366, 0.7287], ["O", 0.7173, 0.4121, 0.7265], ["O", 0.2515, 0.7605, 0.6048], ["Zr", 0.8743, 0.9637, 0.8703], ["Zr", 0.7673, 0.7379, 0.934], ["O", 0.3131, 0.646, 0.7904], ["O", 0.94, 0.8309, 0.5308], ["O", 0.7784, 0.6253, 0.8847], ["Si", 0.0454, 0.2267, 0.5934], ["Si", 0.6633, 0.4688, 0.6852], ["Zr", 0.4539, 0.3311, 0.7709], ["Zr", 0.7271, 0.2028, 0.7298], ["Zr", 0.4242, 0.4199, 0.6436], ["Si", 0.7125, 0.092, 0.5016], ["O", 0.3919, 0.8629, 0.9781], ["O", 0.1282, 0.7615, 0.7648], ["O", 0.9338, 0.0728, 0.6605], ["O", 0.5956, 0.2532, 0.7682], ["Si", 0.8663, 0.0779, 0.6189], ["O", 0.7403, 0.5684, 0.7817], ["O", 0.2067, 0.9774, 0.6254], ["O", 0.142, 0.1926, 0.6266], ["Zr", 0.9451, 0.5633, 0.8874], ["Zr", 0.1153, 0.4191, 0.6454], ["O", 0.0136, 0.173, 0.7695]]}, "structure_after_r2scan": {"lattice_angstrom": [[11.771, 0.0, 0.0], [0.0, 11.771, 0.0], [0.0, 0.0, 33.317]], "sites_fractional": [["Al", 0.9792, 0.9626, 0.4379], ["In", 0.2871, 0.2732, 0.4402], ["Al", 0.026, 0.4598, 0.4506], ["In", 0.2094, 0.7304, 0.4471], ["Al", 0.5051, 0.029, 0.444], ["In", 0.7316, 0.2372, 0.4246], ["Al", 0.4319, 0.5557, 0.4669], ["In", 0.7429, 0.7287, 0.4282], ["As", 0.1217, 0.3596, 0.3959], ["As", 0.3959, 0.133, 0.3944], ["As", 0.1121, 0.8661, 0.3947], ["As", 0.3759, 0.6384, 0.4012], ["As", 0.5947, 0.3868, 0.4009], ["As", 0.8923, 0.1162, 0.3965], ["As", 0.5972, 0.8715, 0.4], ["As", 0.899, 0.6024, 0.3995], ["Al", 0.001, 0.2467, 0.352], ["In", 0.2504, 0.0004, 0.3541], ["Al", 0.9937, 0.7416, 0.3528], ["In", 0.2515, 0.5021, 0.3552], ["Al", 0.5081, 0.2583, 0.3514], ["In", 0.7439, 0.9928, 0.3539], ["Al", 0.4924, 0.7468, 0.3535], ["In", 0.7464, 0.4933, 0.3549], ["As", 0.1142, 0.125, 0.3091], ["As", 0.3858, 0.375, 0.3091], ["As", 0.1142, 0.625, 0.3091], ["As", 0.3858, 0.875, 0.3091], ["As", 0.6142, 0.125, 0.3091], ["As", 0.8858, 0.375, 0.3091], ["As", 0.6142, 0.625, 0.3091], ["As", 0.8858, 0.875, 0.3091], ["Al", 0.0, 0.0, 0.265], ["In", 0.25, 0.25, 0.265], ["Al", 0.0, 0.5, 0.265], ["In", 0.25, 0.75, 0.265], ["Al", 0.5, 0.0, 0.265], ["In", 0.75, 0.25, 0.265], ["Al", 0.5, 0.5, 0.265], ["In", 0.75, 0.75, 0.265], ["As", 0.1142, 0.375, 0.2208], ["As", 0.3858, 0.125, 0.2208], ["As", 0.1142, 0.875, 0.2208], ["As", 0.3858, 0.625, 0.2208], ["As", 0.6142, 0.375, 0.2208], ["As", 0.8858, 0.125, 0.2208], ["As", 0.6142, 0.875, 0.2208], ["As", 0.8858, 0.625, 0.2208], ["Al", 0.0, 0.25, 0.1767], ["In", 0.25, 0.0, 0.1767], ["Al", 0.0, 0.75, 0.1767], ["In", 0.25, 0.5, 0.1767], ["Al", 0.5, 0.25, 0.1767], ["In", 0.75, 0.0, 0.1767], ["Al", 0.5, 0.75, 0.1767], ["In", 0.75, 0.5, 0.1767], ["As", 0.1142, 0.125, 0.1325], ["As", 0.3858, 0.375, 0.1325], ["As", 0.1142, 0.625, 0.1325], ["As", 0.3858, 0.875, 0.1325], ["As", 0.6142, 0.125, 0.1325], ["As", 0.8858, 0.375, 0.1325], ["As", 0.6142, 0.625, 0.1325], ["As", 0.8858, 0.875, 0.1325], ["Al", 0.0114, 0.992, 0.0878], ["In", 0.2438, 0.2509, 0.0869], ["Al", 0.0015, 0.4972, 0.0882], ["In", 0.251, 0.7485, 0.0862], ["Al", 0.5022, 0.0039, 0.0885], ["In", 0.7552, 0.2424, 0.0881], ["Al", 0.492, 0.5104, 0.0904], ["In", 0.7523, 0.7469, 0.0868], ["As", 0.1003, 0.3693, 0.04], ["As", 0.3869, 0.1309, 0.0431], ["As", 0.1037, 0.8591, 0.0385], ["As", 0.4034, 0.6396, 0.0413], ["As", 0.6034, 0.3772, 0.053], ["As", 0.9047, 0.1221, 0.0458], ["As", 0.6231, 0.8868, 0.0457], ["As", 0.8901, 0.6168, 0.0431], ["Al", 0.9458, 0.2713, 0.9949], ["In", 0.2809, 0.9608, 0.0103], ["Al", 0.9862, 0.716, 0.9851], ["In", 0.2494, 0.5094, 0.0109], ["Al", 0.4861, 0.2813, 0.0035], ["In", 0.7904, 0.9762, 0.0032], ["Al", 0.5112, 0.797, 0.9921], ["In", 0.7419, 0.4853, 0.008], ["O", 0.8032, 0.9534, 0.6057], ["O", 0.8687, 0.1431, 0.8384], ["O", 0.9899, 0.3109, 0.8316], ["Si", 0.1462, 0.8728, 0.6001], ["O", 0.4893, 0.667, 0.5581], ["Si", 0.8257, 0.8535, 0.4974], ["O", 0.5906, 0.7297, 0.7964], ["O", 0.8588, 0.3548, 0.5434], ["O", 0.1264, 0.6294, 0.9777], ["Si", 0.2469, 0.7803, 0.7878], ["Zr", 0.4341, 0.1007, 0.5409], ["O", 0.5298, 0.8424, 0.7261], ["O", 0.2275, 0.7421, 0.9207], ["Si", 0.2969, 0.1311, 0.7108], ["O", 0.8963, 0.3906, 0.4659], ["Si", 0.4401, 0.9345, 0.7507], ["O", 0.1814, 0.2641, 0.8762], ["O", 0.1207, 0.394, 0.4926], ["O", 0.6195, 0.0829, 0.5399], ["O", 0.0332, 0.8018, 0.6168], ["O", 0.3313, 0.4349, 0.4714], ["O", 0.7397, 0.283, 0.9146], ["O", 0.4907, 0.2743, 0.5376], ["O", 0.9442, 0.0891, 0.9048], ["O", 0.1697, 0.8174, 0.6908], ["O", 0.7554, 0.0966, 0.96], ["O", 0.9993, 0.7129, 0.6996], ["O", 0.3735, 0.339, 0.902], ["O", 0.516, 0.4287, 0.6803], ["Si", 0.4044, 0.4347, 0.9355], ["Zr", 0.1437, 0.6802, 0.6547], ["O", 0.5571, 0.8423, 0.6394], ["O", 0.9835, 0.5448, 0.8247], ["Zr", 0.638, 0.6341, 0.5365], ["O", 0.0929, 0.1037, 0.8318], ["Si", 0.9061, 0.6351, 0.6762], ["Si", 0.0627, 0.8801, 0.5166], ["O", 0.4229, 0.0402, 0.4864], ["O", 0.6361, 0.6111, 0.6868], ["O", 0.3981, 0.6637, 0.7162], ["O", 0.3302, 0.8665, 0.7641], ["O", 0.7535, 0.1747, 0.6187], ["Zr", 0.5953, 0.93, 0.5908], ["O", 0.9955, 0.2156, 0.498], ["O", 0.7457, 0.8462, 0.754], ["Zr", 0.8496, 0.7786, 0.5949], ["O", 0.8602, 0.5541, 0.7107], ["O", 0.9875, 0.2827, 0.9459], ["O", 0.1055, 0.4122, 0.7763], ["O", 0.9726, 0.3458, 0.6123], ["O", 0.3646, 0.3458, 0.823], ["O", 0.3083, 0.1291, 0.5826], ["O", 0.1138, 0.2698, 0.5585], ["Zr", 0.9918, 0.1621, 0.707], ["O", 0.2996, 0.531, 0.9415], ["Zr", 0.1701, 0.8604, 0.8847], ["Si", 0.7967, 0.4892, 0.7469], ["O", 0.8514, 0.2583, 0.7061], ["Zr", 0.8064, 0.4447, 0.5902], ["Si", 0.3876, 0.592, 0.756], ["O", 0.8735, 0.8596, 0.4514], ["O", 0.7941, 0.0561, 0.7417], ["O", 0.8795, 0.4101, 0.7727], ["O", 0.3267, 0.1462, 0.8514], ["Si", 0.066, 0.8164, 0.7237], ["O", 0.4155, 0.629, 0.6356], ["O", 0.1529, 0.5347, 0.6944], ["O", 0.6366, 0.0912, 0.458], ["O", 0.6189, 0.5284, 0.8435], ["Si", 0.2425, 0.107, 0.6236], ["O", 0.4567, 0.9395, 0.5615], ["Si", 0.6162, 0.593, 0.802], ["Si", 0.6201, 0.1865, 0.6328], ["O", 0.9657, 0.9103, 0.7321], ["O", 0.9369, 0.6716, 0.9374], ["O", 0.4215, 0.4488, 0.5838], ["O", 0.5624, 0.3014, 0.6126], ["O", 0.6389, 0.454, 0.5616], ["O", 0.2169, 0.5166, 0.5445], ["Si", 0.9907, 0.4259, 0.8026], ["O", 0.6172, 0.7629, 0.9594], ["O", 0.3246, 0.2527, 0.7356], ["Zr", 0.6917, 0.488, 0.9001], ["O", 0.7295, 0.4478, 0.644], ["O", 0.0634, 0.3225, 0.6933], ["O", 0.1638, 0.1083, 0.7165], ["Si", 0.2242, 0.5073, 0.4956], ["O", 0.1141, 0.9301, 0.5579], ["Zr", 0.3272, 0.6261, 0.5696], ["Zr", 0.907, 0.2536, 0.896], ["O", 0.1924, 0.025, 0.8973], ["O", 0.2201, 0.5451, 0.621], ["O", 0.8145, 0.6033, 0.5725], ["Zr", 0.1907, 0.3899, 0.7275], ["Si", 0.1211, 0.2623, 0.5104], ["O", 0.737, 0.7471, 0.4946], ["Si", 0.5292, 0.3653, 0.57], ["Si", 0.85, 0.9406, 0.7602], ["Si", 0.7143, 0.225, 0.9591], ["O", 0.3918, 0.3767, 0.9803], ["O", 0.1095, 0.5593, 0.8994], ["O", 0.2637, 0.3648, 0.6639], ["O", 0.991, 0.5693, 0.6437], ["Si", 0.1919, 0.1264, 0.8653], ["O", 0.9428, 0.128, 0.5849], ["O", 0.6178, 0.1951, 0.6813], ["O", 0.5682, 0.5779, 0.4861], ["O", 0.5424, 0.9483, 0.7846], ["O", 0.5056, 0.536, 0.7765], ["O", 0.0376, 0.9797, 0.4852], ["O", 0.1314, 0.5699, 0.4633], ["Si", 0.1875, 0.6158, 0.9331], ["O", 0.8824, 0.9374, 0.8063], ["O", 0.2312, 0.2001, 0.4938], ["O", 0.2355, 0.8247, 0.8325], ["O", 0.3212, 0.1331, 0.6627], ["O", 0.552, 0.0796, 0.6167], ["O", 0.6964, 0.7898, 0.5692], ["O", 0.7742, 0.8844, 0.8974], ["O", 0.5274, 0.4802, 0.9239], ["Zr", 0.5137, 0.719, 0.6741], ["O", 0.5825, 0.2385, 0.9689], ["Si", 0.9825, 0.1761, 0.8143], ["O", 0.78, 0.9792, 0.5069], ["Si", 0.8834, 0.2957, 0.501], ["O", 0.0104, 0.8461, 0.8762], ["Si", 0.3175, 0.2832, 0.8633], ["O", 0.7967, 0.3068, 0.9901], ["O", 0.8245, 0.7137, 0.6494], ["Si", 0.616, 0.8378, 0.7678], ["O", 0.8698, 0.8271, 0.9803], ["O", 0.7317, 0.5557, 0.9522], ["O", 0.1407, 0.7795, 0.5017], ["O", 0.866, 0.4368, 0.8884], ["O", 0.339, 0.4672, 0.7444], ["O", 0.3247, 0.6251, 0.4975], ["O", 0.7755, 0.208, 0.4933], ["O", 0.3971, 0.0466, 0.7287], ["O", 0.6984, 0.4158, 0.723], ["O", 0.2345, 0.7624, 0.6011], ["Zr", 0.8885, 0.9691, 0.8682], ["Zr", 0.7684, 0.7499, 0.9342], ["O", 0.3069, 0.6551, 0.788], ["O", 0.9283, 0.8284, 0.531], ["O", 0.7762, 0.6408, 0.884], ["Si", 0.032, 0.2281, 0.5939], ["Si", 0.6462, 0.4742, 0.6815], ["Zr", 0.4452, 0.3401, 0.7717], ["Zr", 0.7136, 0.2048, 0.7293], ["Zr", 0.3879, 0.4603, 0.6431], ["Si", 0.7003, 0.0903, 0.5018], ["O", 0.3926, 0.8697, 0.9793], ["O", 0.1234, 0.7784, 0.7657], ["O", 0.924, 0.0725, 0.6606], ["O", 0.5861, 0.2615, 0.7686], ["Si", 0.8544, 0.0774, 0.6193], ["O", 0.7306, 0.5759, 0.7756], ["O", 0.193, 0.977, 0.6268], ["O", 0.1271, 0.1919, 0.6278], ["Zr", 0.9446, 0.5833, 0.8831], ["Zr", 0.1059, 0.4215, 0.6449], ["O", 0.9866, 0.1721, 0.767]]}, "definitions": "The barrier for holes is the channel's valence edge less the insulator's, and that for electrons is the insulator's conduction edge less the channel's. By our own rule, the glass's valence edge passes over one filled level for every 20 anions, which in oxides usually puts it 0.2 to 0.7 eV under the highest, and with nitrogen can put it further. Its conduction edge passes over up to as many empty levels that are spread over fewer than ten atoms.", "run_times": ["r²SCAN and HSE06 on the channel's crystal in our DFT code (8 atoms): 322 s on 16 vCPUs (Intel Xeon).", "melt, quench and vibrations of the glass with PET-MAD, 6 runs (105 atoms): 914 to 1,838 s each on 4 vCPUs (AMD EPYC, Intel Xeon).", "r²SCAN relaxation of the glass in our DFT code, 6 runs (105 atoms): 167 to 313 s each on 16 vCPUs (AMD EPYC).", "levels of the glass in our DFT code, once with HSE06 and twice with dielectric-dependent PBE0, 6 runs (105 atoms): 193 to 270 s each on 16 vCPUs (AMD EPYC).", "melt and quench of the insulator on the channel with PET-MAD, 10 runs (250 atoms): 1,016 to 1,370 s each on 16 vCPUs (AMD EPYC).", "r²SCAN relaxation of the stack in our DFT code, 10 runs (250 atoms): 243 to 719 s each on 16 vCPUs (AMD EPYC, Intel Xeon)."]}